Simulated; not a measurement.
{"molecule": "YCl2(OEt)", "what": "The cross section and rate for the ionisation of dichloro(ethoxo)yttrium by electrons, with its polarisability, in the gas", "formula": "C2H5Cl2OY", "ligands": {"OEt": "ethoxo"}, "about": "Each species is calculated as one molecule in vacuum, in its lowest form found. Molecules are chosen to fill series, and some have never been made.", "series": ["The ions of MCl2(OEt), in the gas", "The ions of YCl2X, in the gas", "The ions of YCl₃₋ₙ(OEt)ₙ, in the gas"], "method": {"structure": "The lowest form found of the neutral, a singlet, from starts that the learned potential OrbMol-v2 proposed. It was relaxed in ωB97X-D3(BJ), in PySCF.", "cross_section": "The binary-encounter-Bethe (BEB) model of Kim and Rudd (Phys. Rev. A 50, 3954), a formula with no fitted constant, on the binding and kinetic energies of Hartree–Fock orbitals from PySCF 2.15.1. Those are in def2-TZVP. The level with the largest share (66%) of the orbital that ωB97X-D3(BJ)'s ion lacks is moved to ωB97M-V's vertical ionisation energy, as is any that lies above that, and the others keep Hartree–Fock's energies, which are often too deep. The rates depend strongly on those levels, so they're rougher than the peak. It's the total over all the ions that a collision gives, but leaves out excitation followed by autoionisation. Orbitals of like energies are listed together. Atoms beyond Ne have that basis uncontracted, and SBKJC core potentials, after Huo and Kim (Chem. Phys. Lett. 319, 576). Ionisation from those cores is left out.", "on_G₀W₀'s_levels": "The same sum, on ωB97X-D3(BJ)'s orbitals in that basis, with their binding energies from PySCF's G₀W₀ (density-fitted, by analytic continuation), and with no level moved. Each estimates a band of the photoelectron spectrum, without spin–orbit coupling, though beyond about 20 eV a real band often breaks up into satellites. Levels that DFT puts deeper than 40 eV only keep DFT's energies, and are marked so. A level's make-up is Löwdin's, in the free atoms' orbitals.", "dipole_and_polarisability": "ωB97M-V without its VV10 term, in PySCF, with all electrons in x2c-TZVPPall and diffuse functions. The polarisability is the electronic part alone, from the dipole in small static fields."}, "checks_against_measurements": ["On 1 measured peak cross section of a transition metal's compound, BEB on Hartree–Fock's levels is off by 0.30 Å² (2.0%), but that is too few to judge. BEB on G₀W₀'s levels is off by 9.7%.", "The rates, and the cross sections away from the peak, aren't checked.", "On 23 measured first photoelectron bands of transition metals' compounds (mostly closed shells), G₀W₀ is off by a mean of 0.25 eV (2.6%) and at most 0.7 eV, which passes the limit of 5% that was set beforehand. Their deeper levels aren't checked.", "On 16 measured polarisabilities (of hydrides, halides, three metallocenes and OsO4), ωB97M-V is off by a mean of 0.31 Å³ (3.6%), which passes the limit of 6% that was set beforehand, as do its trends. It had no case like this one, so this counts as unchecked."], "vertical_ionisation_energy_eV": {"ωB97M-V": 10.38, "PBE0-D3(BJ)": 9.98, "r²SCAN-D4": 9.63, "B2GP-PLYP-D3(BJ)": 10.52, "CCSD(T)": 10.58}, "Hartree–Fock_orbitals_[binding_eV,kinetic_eV,electrons]": [[11.8, 36.0, 2, "moved to the ionisation energy"], [12.0, 31.8, 4], [12.2, 22.0, 4], [12.2, 39.3, 2], [12.8, 27.7, 2], [13.1, 23.8, 2], [14.6, 33.4, 4], [15.9, 44.0, 2], [17.3, 42.1, 2], [17.7, 29.3, 2], [22.7, 40.2, 2], [27.4, 40.3, 2], [28.1, 16.2, 4], [34.4, 58.3, 2], [36.7, 35.6, 4], [38.2, 46.7, 2], [61.9, 24.3, 2], [306.2, 436.0, 4], [558.9, 794.4, 2]], "BEB_cross_section_Å²": {"12 eV": 0.185, "15 eV": 2.17, "20 eV": 6.06, "30 eV": 11.3, "50 eV": 15.8, "70 eV": 16.8, "100 eV": 16.4, "200 eV": 13.1, "500 eV": 7.68, "1000 eV": 4.65}, "its_peak": {"eV": 76, "Å²": 16.8}, "BEB_rate_coefficient_for_Maxwellian_electrons_m³_per_s": {"kT = 2 eV": {"value": 2.9e-16, "with_the_methods'_highest_and_lowest_ionisation_energies": [2.8e-16, 3.4e-16]}, "kT = 3 eV": {"value": 2.8e-15, "with_the_methods'_highest_and_lowest_ionisation_energies": [2.8e-15, 3.1e-15]}, "kT = 5 eV": {"value": 2.1e-14, "with_the_methods'_highest_and_lowest_ionisation_energies": [2e-14, 2.2e-14]}, "kT = 10 eV": {"value": 1.1e-13, "with_the_methods'_highest_and_lowest_ionisation_energies": [1.1e-13, 1.2e-13]}}, "on_G₀W₀'s_levels": {"G₀W₀_levels_[binding_eV,kinetic_eV,electrons,make-up]": [[10.8, 47.9, 4, "53% O 2p"], [11.4, 24.3, 6, "88% Cl 3p"], [11.5, 21.8, 2, "88% Cl 3p"], [12.0, 27.0, 2, "72% Cl 3p"], [12.3, 23.9, 2, "86% Cl 3p"], [13.8, 33.5, 4, "46% C 2p, 34% H 1s"], [14.6, 43.3, 2, "52% C 2p, 33% O 2p"], [16.0, 42.8, 2, "38% C 2p, 36% O 2p"], [16.5, 28.4, 2, "58% C 2p, 24% H 1s"], [20.5, 41.6, 2, "31% H 1s, 31% C 2s"], [23.6, 16.1, 4, "89% Cl 3s"], [24.1, 41.9, 2, "48% C 2s, 26% H 1s"], [29.8, 65.6, 2, "49% O 2s"], [33.5, 35.7, 4, "98% Y 4p"], [33.9, 39.3, 2, "81% Y 4p"], [54.8, 24.5, 2, "98% Y 4s", "DFT's"], [280.3, 435.5, 4, "99% C 1s", "DFT's"], [522.7, 793.8, 2, "100% O 1s", "DFT's"]], "BEB_cross_section_Å²": {"12 eV": 0.445, "15 eV": 3.02, "20 eV": 7.42, "30 eV": 13.3, "50 eV": 18.0, "70 eV": 18.9, "100 eV": 18.3, "200 eV": 14.4, "500 eV": 8.41, "1000 eV": 5.08}, "its_peak": {"eV": 72, "Å²": 18.9}, "BEB_rate_coefficient_for_Maxwellian_electrons_m³_per_s": {"kT = 2 eV": 4.1e-16, "kT = 3 eV": 3.7e-15, "kT = 5 eV": 2.6e-14, "kT = 10 eV": 1.3e-13}, "agreement": "Its first level, at 10.75 eV, is 4% above ωB97M-V's vertical ionisation energy. Its peak is 12% above that on Hartree–Fock's levels, and its rate at kT = 3 eV is 32% above theirs."}, "in_ωB97M-V": {"dipole_moment_D": 3.28, "mean_polarisability_Å³": 14.2}, "atoms_in_ωB97X-D3(BJ)_Å": "Y 0.000 0.000 0.000; Cl 2.383 -0.536 0.341; Cl -1.111 -0.051 -2.200; C -2.400 -0.581 3.333; C -1.890 0.711 2.715; O -1.098 0.451 1.584; H -3.014 -0.370 4.212; H -1.563 -1.214 3.640; H -3.009 -1.134 2.613; H -2.734 1.347 2.423; H -1.294 1.268 3.449", "run_times": ["ωB97X-D3(BJ) relaxations of a neutral species, with its vibrations, and its single points in four functionals and with spin–orbit coupling, and its ions at that structure, its Hartree–Fock orbitals and its dipole in small fields, in PySCF (11 atoms): 690 s on 8 vCPUs (AMD EPYC).", "ωB97X-D3(BJ) single points of a neutral and its cation, with the neutral's Hartree–Fock orbitals and G0W0 levels, in PySCF (11 atoms): 132 s on 4 vCPUs (AMD EPYC)."]}